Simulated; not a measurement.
{"fragment": "Al(CH3)Br", "formula": "AlCH3Br", "face": "Al₃Ta(110)", "about": "Part of a network of reactions for the thermal atomic layer deposition of Al3Ta on itself. The slab was cut from the crystal at rev-vdW-DF2's lattice (a = 3.846, c = 8.550 Å), and is 8.1 Å thick, with its lowest 57% of atoms held and Al outermost. In rev-vdW-DF2 it had the lowest surface energy of 23 endings of 9 low-index faces that aren't polar, each in its smallest cell, at chemical potentials midway between those of the film's equilibria with its two neighbouring solids. In rev-vdW-DF2's tests of this slab with Cl, CO and an adatom, a finer k-mesh than the energies' moved an energy of adsorption by up to 0.01 eV (0.7%), a wider cell (where the site was the same) by 0.01 eV (0.6%), and more held layers by 0.04 eV (2.3%), where the percentages are of those energies' mean size.", "method": "Plane-wave PAW DFT. rev-vdW-DF2 made the structures and vibrations, from starts that learned potentials proposed, and r²SCAN+rVV10, optB88-vdW and RPBE are single points on those structures. optB88-vdW is close kin to rev-vdW-DF2, so their agreement shows little, and RPBE has no dispersion, so it binds large fragments too weakly. A star marks what is adsorbed. Each fragment is alone in its cell on a clean face, where a film that grows is crowded and rough. Energies are electronic, with no zero-point energy unless they say so. The slab is Al66Ta18, with its lowest 48 atoms held, in a cell of 1.40 nm² by 25 Å, with a dipole correction. Its k-mesh is 2×2 shifted for structures and 3×3 for energies, which are extrapolated from a Gaussian smearing of 0.2 eV. Each energy had a search for lower electronic states. rev-vdW-DF2's also tested for a magnet, and the other methods have spin only where it found one. Free molecules and solids were relaxed in rev-vdW-DF2 too, in cells and meshes of their own, and each method has one cutoff for them and the slab. Atoms count as bonded within 1.22 times the sum of their covalent radii plus 0.1 Å, and hollows of different stacking aren't told apart. Wavenumbers are with the slab held still, so by the reduced mass the stretch of a bond to one of its atoms is too low, by up to about half where that atom is much the lighter.", "search": "The learned potential PET-MAD relaxed 112 starts, which were made by docking it at random sites. It then tried 64 changes to the lowest. Another learned potential relaxed 144 more starts. DFT relaxed 5 of the proposed structures.", "known_errors": ["Against 9 binding energies of H, O and small molecules on Ru, Rh and Ir, derived from measurements, the mean absolute error was 0.33 eV (29% of the mean size) in rev-vdW-DF2, 0.49 (43%) in r²SCAN+rVV10, 0.33 (29%) in optB88-vdW and 0.29 (25%) in RPBE. In rev-vdW-DF2, all of them were too strong. RPBE's error is mostly that of NH₃ and two alkanes, which it binds too weakly or not at all. In rev-vdW-DF2, 7 differences between them of over 0.2 eV (0.61 on average) were 25% off, and 100% had the right sign. So rev-vdW-DF2 missed our pass mark (0.2 eV and 25%, with differences under 50% off and 85% right in sign). Trends between faces are barely tested. No measured case had a halogen, a precursor or a large ligand, or was on Mo or a compound.", "In all 26 whole reactions that were checked against tabulated enthalpies (of metal halides, carbonyls and RuO₄), all four methods put the way from the gaseous precursor to the film too far uphill, by a mean 1.6 to 1.9 eV a molecule (47% to 57% of the mean size). Their spread doesn't show this error, and how it's shared among the steps is unknown.", "A random 75 early fragments were searched again, about three times as hard and from another seed. In rev-vdW-DF2 that found a state over 0.1 eV lower (3% of a mean formation energy) in 6 of them, by at most 0.8 eV. The larger ones among them had had about 50 to 65 starts on PET-MAD, where later ones have 112."], "first_starts_that_became_something_else_on_PET-MAD": {"Al(CH3)* + Br*": 5, "AlBr* + CH3*": 1}, "formation_energy_eV": {"reaction": "Al(solid) + HBr(g) + CH4(g) → Al(CH3)Br* + H2(g)", "rev-vdW-DF2": -1.5, "r²SCAN+rVV10": -1.56, "optB88-vdW": -1.63, "RPBE": -0.89, "range": "0.74 eV, 53% of their mean size (0.13 eV without RPBE)", "signs": "agree"}, "in_rev-vdW-DF2": {"bonded": "Al to 4 Al and 1 Ta; Br to 1 Al", "bonds_to_the_slab_Å": {"Al1–Ta(s)": [2.69], "Al1–Al(s)": [2.86, 2.96, 3.0, 3.1], "Br2–Al(s)": [2.58]}, "own_bonds_Å": {"Al1–Br2": 2.53, "Al1–C3": 1.97, "C3–H4": 1.1, "C3–H5": 1.1, "C3–H6": 1.1}, "bader_charge_e": -0.31, "bader_charges_e": {"Al1": 1.23, "Br2": -0.82, "C3": -0.72, "H4": -0.01, "H5": 0.01, "H6": 0.01}, "work_function_eV": {"clean": 4.01, "with_it": 4.13}, "d_band_centre_of_the_bonded_atoms_when_clean_eV": 0.47, "largest_move_of_a_slab_atom_Å": 0.11, "structure_Å": "Al1 0.00 0.00 1.46; Br2 -1.66 -1.53 2.60; C3 1.05 0.60 3.02; H4 2.03 1.03 2.74; H5 1.24 -0.25 3.70; H6 0.50 1.36 3.59; Ta(s) -0.21 0.06 -1.23; Al(s) 1.19 -2.12 -0.04; Al(s) -1.59 2.23 0.01; Al(s) -1.63 -2.11 0.09; Al(s) 1.17 2.26 -0.04"}, "run_times": ["a search for a fragment's poses with the learned potential PET-MAD (90 atoms): 416 s on 16 vCPUs (AMD EPYC).", "relaxations with a learned potential, and not DFT (90 atoms): 29 s on one shared H100.", "rev-vdW-DF2 relaxation of a slab, 6 runs (84 to 90 atoms): 35 to 673 s each on 16 vCPUs (AMD EPYC, Intel Xeon).", "rev-vdW-DF2 single point on a slab, with a search for lower electronic states, 3 runs (84 to 90 atoms): 18 to 380 s each on 16 vCPUs (AMD EPYC, Intel Xeon).", "r²SCAN+rVV10 single point on a slab, with a search for lower electronic states, 2 runs (84 to 90 atoms): 126 to 291 s each on 16 vCPUs (AMD EPYC, Intel Xeon).", "optB88-vdW single point on a slab, with a search for lower electronic states, 2 runs (84 to 90 atoms): 29 to 96 s each on 16 vCPUs (AMD EPYC, Intel Xeon).", "RPBE single point on a slab, with a search for lower electronic states, 2 runs (84 to 90 atoms): 28 to 41 s each on 16 vCPUs (AMD EPYC).", "rev-vdW-DF2 force constants of an adsorbate by finite differences in the DFT code (90 atoms): 791 s on 16 vCPUs (Intel Xeon)."]}